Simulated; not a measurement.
{"property": "energy of a planar fault in a random alloy", "host": "GaN", "host_structure": "wurtzite", "alloy": "Ga(1−x)Al(x)N at x = 0.167", "fault": "I2 stacking fault on (0 0 0 1)", "series": ["The I2 stacking fault on (0 0 0 1) in wurtzite Ga(1−x)Al(x)N"], "definition": "The energy is the excess over the same cell before it slips, for each unit of area. It's the mean over six planes, each slipped in turn in its three directions, with no atoms changing places, and so with no segregation. The alloy is taken as random, in the host's structure, and needn't be stable so.", "method": "r²SCAN, with plane waves and PAW, in a leaning periodic cell of 144 atoms with no vacuum, and one fault in its 15 Å. The cell is a special quasirandom one of our own making, with as many guests in each plane, annealed so that their pairs, and the changes in those on slipping, are near a random alloy's. Its volume and c/a and atoms were relaxed. After each slip the atoms and the cell's height relaxed again. The plane waves faded out smoothly about a cutoff of 510 eV, with Gaussian smearing of 0.02 eV, and energies are taken to zero width. It was relaxed on 2×2×1 k-points, and its energy is on 3×3×2. The DFT code's search for lower electronic states ran on each final structure, and included magnetic ones. HSE06 and PBEsol repeated every slip as single points on r²SCAN's structures, at 480 and 480 eV. The structures were scaled by 1.000 for PBEsol, which brings the pure host to that functional's own volume. HSE06 took the coarser mesh, and its energies add r²SCAN's change from that to the finer one. There is no spin–orbit coupling, and no vibration or temperature. r²SCAN took 3 such cells, from different seeds, and the energy is their mean. The other methods took the first alone, and add r²SCAN's change from that to the mean. The details below are the first's.", "known_errors": "The changes from the pure host missed their check against six measured alloys, of Cu, Ag, Ni and Ge. All fell, as measured, but five fell too far, and the median error was 91% (19 mJ/m²). In Cu that can take the energy below zero, where the measured ones stay positive. The one semiconductor was GeSi, whose measured change is within its own error. Real alloys needn't be random. Denser k-meshes moved three metallic alloys' energies by about 2 mJ/m² or less, which is up to a third of a small one. Six pure metals in this short cell were within 3 mJ/m² of their own records, which is 16% for Ag. Dilute cells from different seeds can be alike, and then understate the error.", "fault_energy_mJ_per_m2": {"r2SCAN": 63.4, "HSE06": 81.4, "PBEsol": 53.7}, "agreement": "The methods agree on the sign. They span 27.7, or 42% of their mean size.", "by_cell_r2SCAN_mJ_per_m2": [63.2, 63.2, 63.8], "by_slip_mJ_per_m2": {"r2SCAN": [62.8, 62.5, 63.8, 65.7, 62.8, 63.1, 62.2, 63.3, 63.5, 62.3, 62.3, 62.0, 63.6, 66.3, 63.7, 62.5, 63.8, 60.8], "HSE06": [80.9, 80.6, 81.8, 83.9, 80.9, 81.2, 80.4, 81.6, 81.8, 80.3, 80.2, 80.0, 81.5, 84.2, 81.6, 80.5, 81.8, 78.8], "PBEsol": [53.1, 52.9, 53.8, 55.3, 53.2, 53.4, 52.6, 53.2, 53.5, 52.8, 52.7, 52.5, 54.4, 56.3, 54.4, 53.2, 54.1, 51.9]}, "standard_deviation_of_single_slips_r2SCAN_mJ_per_m2": 1.3, "at_the_fault_r2SCAN": {"on_the_coarser_mesh_mJ_per_m2": 70.2, "expansion_along_the_normal_ang": 0.014, "bonds_across_a_plane": {"Al–N": {"count": 6.0, "mean_ang": 1.894}, "Ga–N": {"count": 30.0, "mean_ang": 1.947}}}, "before_the_slip_r2SCAN": {"a_ang": 3.17, "c_ang": 5.154, "a_over_the_host's": 0.9957, "bonds_in_the_cell": {"Al–N": {"count": 48.0, "mean_ang": 1.896}, "Ga–N": {"count": 240.0, "mean_ang": 1.947}}, "mean_bader_charges_e": {"Ga": 1.67, "Al": 2.5, "N": -1.81}, "cell_ang": [[9.51, -5.491, 0.0], [0.0, 10.982, 0.0], [0.0, 0.0, 15.463]], "atoms_ang": ["Ga 1.575 0.907 0.338", "Ga 3.174 3.677 0.308", "Ga 4.754 0.912 0.319", "Ga 6.342 3.668 0.307", "Ga 7.941 0.923 0.317", "Al 0.006 9.146 0.325", "Al 1.582 6.413 0.313", "Ga 3.153 -1.839 0.322", "Ga 4.754 6.403 0.300", "Ga 6.338 -1.842 0.306", "Ga 7.924 -4.575 0.310", "Ga 0.008 3.666 0.329", "N 1.544 0.895 2.302", "N 3.173 3.661 2.256", "N 4.748 0.917 2.268", "N 6.345 3.670 2.258", "N 7.934 0.915 2.268", "N 0.039 9.171 2.230", "N 1.586 6.399 2.210", "N 3.126 -1.808 2.279", "N 4.758 6.408 2.254", "N 6.333 -1.833 2.254", "N 7.961 -4.549 2.266", "N 0.007 3.614 2.287", "Ga 3.155 1.830 2.901", "Ga 4.756 4.577 2.907", "Ga 6.342 1.833 2.896", "Ga 7.944 4.584 2.880", "Ga 0.017 7.331 2.888", "Al 1.574 -0.910 2.882", "Ga 3.160 7.322 2.890", "Ga 4.744 -0.919 2.896", "Ga 6.348 -3.664 2.894", "Ga 7.928 -0.925 2.894", "Al 0.000 1.824 2.892", "Ga 1.587 4.579 2.901", "N 3.168 1.882 4.857", "N 4.721 4.556 4.860", "N 6.347 1.832 4.844", "N 7.926 4.574 4.831", "N 0.047 7.298 4.849", "N 1.582 -0.913 4.784", "N 3.133 7.296 4.847", "N 4.751 -0.916 4.845", "N 6.331 -3.668 4.838", "N 7.925 -0.921 4.842", "N -0.009 1.831 4.794", "N 1.626 4.600 4.867", "Ga 1.581 0.919 5.451", "Al 3.168 3.671 5.467", "Ga 4.750 0.923 5.474", "Ga 6.337 3.666 5.481", "Ga 7.938 0.913 5.470", "Ga 0.006 9.148 5.468", "Al 1.592 6.398 5.466", "Ga 3.156 -1.837 5.462", "Ga 4.744 6.402 5.480", "Ga 6.338 -1.838 5.485", "Ga 7.923 -4.575 5.484", "Ga 0.014 3.660 5.462", "N 1.577 0.917 7.403", "N 3.183 3.669 7.367", "N 4.761 0.911 7.424", "N 6.378 3.685 7.435", "N 7.926 0.905 7.420", "N -0.042 9.179 7.424", "N 1.591 6.413 7.366", "N 3.163 -1.830 7.416", "N 4.794 6.431 7.431", "N 6.340 -1.885 7.436", "N 7.880 -4.596 7.450", "N -0.002 3.653 7.414", "Ga 3.168 1.840 8.038", "Ga 4.764 4.586 8.050", "Ga 6.347 1.840 8.052", "Al 7.921 4.586 8.044", "Ga 0.005 7.326 8.037", "Ga 1.575 -0.914 8.046", "Ga 3.177 7.315 8.052", "Ga 4.762 -0.927 8.058", "Al 6.339 -3.669 8.062", "Ga 7.917 -0.929 8.059", "Ga -0.017 1.820 8.048", "Ga 1.592 4.579 8.031", "N 3.174 1.839 9.990", "N 4.756 4.628 10.006", "N 6.342 1.839 10.000", "N 7.923 4.582 9.944", "N 0.004 7.315 9.986", "N 1.594 -0.920 9.993", "N 3.210 7.295 10.010", "N 4.794 -0.940 10.014", "N 6.298 -3.641 9.974", "N 7.881 -0.944 10.016", "N -0.007 1.826 9.996", "N 1.585 4.575 9.982", "Ga 1.586 0.916 10.627", "Ga 3.179 3.674 10.635", "Ga 4.759 0.907 10.625", "Ga 6.340 3.676 10.626", "Ga 7.925 0.906 10.629", "Ga -0.008 9.154 10.618", "Ga 1.594 6.407 10.626", "Ga 3.180 -1.841 10.628", "Al 4.768 6.416 10.625", "Al 6.335 -1.854 10.621", "Ga 7.902 -4.572 10.619", "Ga -0.004 3.662 10.623", "N 1.585 0.917 12.574", "N 3.211 3.689 12.591", "N 4.755 0.909 12.573", "N 6.308 3.687 12.583", "N 7.927 0.915 12.580", "N -0.012 9.156 12.565", "N 1.587 6.409 12.571", "N 3.166 -1.838 12.577", "N 4.795 6.386 12.542", "N 6.339 -1.885 12.529", "N 7.886 -4.557 12.578", "N 0.010 3.664 12.571", "Ga 3.172 1.839 13.209", "Al 4.763 4.594 13.183", "Ga 6.337 1.841 13.202", "Ga 7.917 4.583 13.214", "Ga 0.004 7.326 13.223", "Ga 1.580 -0.917 13.214", "Ga 3.189 7.306 13.202", "Ga 4.765 -0.930 13.194", "Al 6.329 -3.668 13.176", "Ga 7.914 -0.930 13.194", "Ga -0.009 1.829 13.200", "Ga 1.592 4.579 13.215", "N 3.159 1.831 15.159", "N 4.762 4.579 15.084", "N 6.344 1.829 15.150", "N 7.970 4.552 15.171", "N 0.041 7.348 15.185", "N 1.544 -0.934 15.166", "N 3.135 7.297 15.160", "N 4.745 -0.925 15.145", "N 6.338 -3.667 15.081", "N 7.926 -0.915 15.146", "N 0.002 1.837 15.147", "N 1.582 4.625 15.168"]}, "run_times": ["r²SCAN relaxation of the perfect crystal, in the DFT code (4 atoms): 12 s on 8 vCPUs (AMD EPYC).", "r²SCAN relaxation and single point of the perfect alloy, in the DFT code, 3 runs (144 atoms): 280 to 557 s each on 16 vCPUs (AMD EPYC).", "r²SCAN relaxation and single point of the alloy, slipped on one plane, in the DFT code, 54 runs (144 atoms): 279 to 598 s each on 16 vCPUs (AMD EPYC).", "HSE06 single points on r²SCAN's structures, in the DFT code (144 atoms): 173 s on one H200.", "PBEsol search for the perfect crystal's volume, in the DFT code (4 atoms): 4 s on 8 vCPUs (AMD EPYC).", "PBEsol single points on r²SCAN's structures, in the DFT code, 19 runs (144 atoms): 122 to 187 s each on 16 vCPUs (AMD EPYC)."]}